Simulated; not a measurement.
{"formula": "K3Pm2DyS6", "space_group": "C2/m", "property": "effective masses", "method": {"name": "r²SCAN+rVV10 without spin–orbit coupling or phonons, as the bare bands' conductivity masses, averaged over each edge's carriers at 300 K", "program": "Our DFT code and BoltzTraP2 26.3.1", "known_error": "We have no test with 4f electrons in the core, and in our tests against HSE06 with spin–orbit coupling, r²SCAN's mean masses were 8% off for the electrons of 12 semiconductors and 13% off for the holes of nine, which were mostly too light."}, "notes": ["A carrier's mass is the harmonic mean over directions.", "The distance to the next band is the least at one k-point, among the states within 0.1 eV of the edge.", "Real 4f levels, which are left out, can lie within the gap, and then take the place of a band edge.", "Coordinates of k are in the reciprocal axes of the conventional cell.", "The remaining notes are on the crystal's structure and ground state.", "Pm and Dy are calculated as trivalent, with their 4f electrons held in the core, so those moments and levels are left out. Their PAW files are pslibrary's, regenerated with an added f projector that was set by agreement with VASP.", "The gap in r²SCAN+rVV10 is usually too narrow, but the 4f levels that are left out, above all Pr's and Tb's, can really lie inside a wide gap, and make the real one narrower still."], "structure": {"cell": {"a": 7.098, "b": 12.295, "c": 7.653, "beta": 108.02}, "sites": [["K", "2a", 0, 0, 0], ["K", "4g", 0, 0.3324, 0], ["Pm", "4h", 0, 0.1665, 0.5], ["Dy", "2d", 0, 0.5, 0.5], ["S", "4i", 0.2431, 0, 0.7078], ["S", "8j", 0.2324, 0.3368, 0.7077]], "relaxed_in": "r²SCAN+rVV10", "starting_structure": "a calculated one from the Alexandria database"}, "values": {"electron_mass_mₑ": 0.56, "electron_masses_by_direction_mₑ": {"along b": 0.5, "along a": 0.5, "normal to the ab plane": 0.72}, "electron_density_of_states_mass_mₑ": 1.4, "effective_density_of_conduction_states_at_300_K_per_cm3": 4.1e+19, "conduction_bottom_at": "zone-boundary point k = (0, 1, 0)", "distance_to_the_next_conduction_band_eV": 0.45, "hole_mass_mₑ": 0.92, "hole_masses_by_direction_mₑ": {"along a": 0.67, "along b": 0.67, "normal to the ab plane": 3.5}, "hole_density_of_states_mass_mₑ": 1.7, "effective_density_of_valence_states_at_300_K_per_cm3": 5.5e+19, "valence_top_at": "Γ", "distance_to_the_next_valence_band_eV": 0.0}, "ground_state": {"method": "r²SCAN+rVV10", "program": "our DFT code", "energy_above_hull_meV_per_atom": 2, "magnetic_order_without_4f_moments": "none"}, "notes_on_the_results": {"notes": ["Two bands meet at the valence top, to within 5 meV."]}, "run_times": {"this_property": ["Our DFT code, r²SCAN+rVV10 single point with band energies, 6 runs (12 atoms, 30 k-points): from 5 s (bands at 146 k-points) to 25 s (bands at 299 k-points) on 16 vCPUs, summing to 88 s.", "BoltzTraP2, band interpolation and Boltzmann transport (12 atoms, 6 bands, 722 irreducible k-points): 35 s on 4 vCPUs (AMD EPYC).", "Together these used 26 vCPU-minutes."]}}